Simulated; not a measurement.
{"material": "amorphous Si₇₉Zr₁₆Al₅ oxynitride with 46% N", "nominal_atomic_percent": {"Al": 1.92, "N": 28.35, "O": 33.28, "Si": 30.32, "Zr": 6.14}, "how_its_cells_were_made": "The learned potential PET-MAD-S 1.6 cooled 6 melts of about 99 atoms (starting temperature 3900 to 4200 K) at 85 to 92 K/ps, with its pressure corrected to DFT's, to 45% of their starting temperature, and then to 300 K in a few ps. VASP, in r²SCAN+rVV10 without spin, then relaxed each glass's atoms and volume at 0 K. Springs kept the hot anions from pairing. So fast a quench leaves more disorder than a real glass has, and the composition may really crystallise or unmix.", "cell": "Number 2 of 6. One cell's values scatter about the glass's.", "atoms_in_the_cell": {"Al": 2, "N": 28, "O": 33, "Si": 30, "Zr": 6}, "structure": {"method": "A learned potential's quench, last relaxed in r²SCAN+rVV10 by our DFT code.", "cubic_cell_side_angstrom": 10.735, "positions_angstrom": {"Al": [[1.27, 1.37, 0.87], [9.3, 1.24, 5.88]], "N": [[7.63, 5.2, 9.56], [5.65, 6.12, 7.65], [3.29, 5.57, 3.41], [2.68, 5.73, 0.71], [0.7, 7.24, 7.45], [2.97, 1.12, 7.42], [0.1, 10.7, 0.72], [3.49, 2.51, 9.78], [9.93, 8.71, 2.79], [4.27, 10.63, 9.65], [0.73, 8.85, 9.32], [7.03, 3.72, 7.15], [8.51, 8.9, 0.8], [7.36, 8.59, 5.81], [1.52, 3.17, 0.73], [7.42, 10.48, 9.46], [6.72, 8.0, 9.4], [5.26, 1.99, 5.8], [0.44, 4.86, 5.91], [3.01, 6.7, 8.89], [1.33, 3.29, 8.4], [8.65, 6.13, 1.45], [8.68, 0.43, 2.4], [0.02, 2.29, 6.26], [8.99, 2.26, 4.4], [7.84, 0.97, 7.09], [7.45, 7.92, 3.29], [0.91, 4.81, 2.65]], "O": [[7.25, 5.89, 5.37], [2.86, 9.13, 7.71], [1.08, 7.42, 4.67], [9.94, 0.41, 8.84], [4.95, 4.72, 5.44], [5.69, 1.88, 8.46], [3.28, 6.47, 6.16], [5.12, 6.03, 10.32], [5.18, 7.25, 4.6], [4.73, 3.84, 1.46], [1.57, 0.78, 9.78], [5.71, 1.66, 0.44], [5.89, 9.49, 0.82], [3.64, 8.29, 0.17], [3.56, 10.31, 1.68], [9.48, 10.07, 5.46], [4.88, 2.07, 3.06], [1.57, 7.58, 2.2], [3.63, 4.38, 7.74], [2.45, 3.03, 4.55], [9.6, 7.2, 5.65], [5.11, 10.09, 7.11], [3.7, 0.25, 4.31], [10.14, 4.55, 0.01], [9.57, 4.29, 7.95], [6.35, 0.15, 4.11], [9.98, 2.88, 2.15], [1.57, 9.78, 3.54], [8.28, 2.48, 9.3], [9.12, 8.68, 7.77], [9.66, 6.83, 9.63], [7.29, 2.81, 2.19], [2.06, 1.39, 2.48]], "Si": [[6.35, 6.34, 9.26], [2.08, 6.06, 2.3], [10.28, 7.83, 8.59], [6.8, 7.34, 4.72], [8.97, 5.72, 10.63], [8.11, 3.92, 8.52], [9.02, 8.61, 6.13], [0.38, 6.56, 5.9], [8.38, 0.93, 8.78], [8.64, 2.07, 2.77], [0.16, 4.0, 1.34], [4.86, 1.53, 9.8], [3.78, 10.43, 7.95], [2.75, 0.0, 3.03], [3.67, 6.75, 10.53], [8.61, 7.64, 2.04], [4.36, 9.71, 0.39], [5.76, 2.64, 1.74], [4.1, 6.05, 4.77], [1.94, 8.0, 8.35], [6.46, 2.07, 7.02], [2.23, 1.88, 8.73], [9.59, 9.99, 1.58], [0.78, 8.37, 3.37], [7.17, 9.21, 10.56], [0.31, 10.42, 9.8], [3.92, 5.98, 7.58], [5.1, 1.09, 4.38], [0.15, 3.68, 7.21], [6.3, 5.07, 6.4]], "Zr": [[3.02, 3.55, 2.54], [7.96, 9.85, 3.86], [3.43, 2.88, 6.28], [2.52, 4.26, 9.87], [6.78, 9.34, 7.78], [0.14, 3.33, 4.45]]}}, "density": {"method": "The volume that VASP's r²SCAN+rVV10 gave after the learned potential's quench.", "known_error": "It was 4% from the measured density (root mean square) in 45 oxide glasses and dense films.", "g_per_cm3": 3.17}, "thermal_conductivity": {"method": "Calculated by the harmonic theory of Allen and Feldman, in r²SCAN+rVV10 without spin, by our plane-wave PAW DFT code. That relaxed the cell's atoms again at its volume, to 0.003 eV/Å, and found its force constants by perturbation theory, at 500 eV and Γ. They were interpolated to 4×4×4 wavevectors, with the long-ranged forces of the Born charges. A mode's diffusivity sums its couplings to the others by the heat flux, and we gave that sum's delta function a Gaussian's standard deviation of 1.6 meV, which is four spacings of the lower half of the modes. The modes have Bose–Einstein statistics, and the structure is frozen at every temperature. Anharmonicity, the long free paths of sound waves, any electrons' heat and a film's interfaces are left out.", "known_error": "It usually reads low, and it failed its check on films. For about 55 bulk oxide glasses at room temperature, it gave a median 0.8 of the measured value, and 0.65 to 1.1 for eight in ten. About a quarter of those were measured as diffusivities, which we multiplied by our own heat capacities. For 19 oxide and nitride films the median was 0.8 too, but that range was 0.5 to 1.6, and it predicted the changes between one laboratory's films no better than assuming none. In–Zn and In–Ga–Zn oxides read 0.45 to 0.75, and no oxide of Hf or Zr could be checked. Other temperatures are nearly unchecked, and the cold values can be much lower still, as Si₃N₄'s was at 100 K.", "at_300_k_w_per_m_k": 1.0, "along_x_y_and_z_at_300_k_w_per_m_k": [0.972, 1.02, 1.01], "by_temperature_w_per_m_k": {"100 K": 0.424, "150 K": 0.637, "200 K": 0.794, "250 K": 0.912, "300 K": 1.0, "400 K": 1.12, "500 K": 1.19, "600 K": 1.24}}, "dielectric_response": {"method": "Perturbation theory in r²SCAN+rVV10 by our DFT code, on a shifted 2×2×2 mesh, with the ions' part from the harmonic modes at Γ. One soft mode can dominate that part in a cell.", "known_error": "These weren't themselves checked against measurements. In 356 oxide cells both constants were a median 2% above those of a method in VASP, whose static constant erred by about 25% against measured oxides. That one was 1.6 to 1.8 times too high for five of nine films with much La or Zr, and only 0.4 to 0.6 of the four highest measured constants, those of Nb₂O₅, SrTa₂O₆, LaLuO₃ and a bismuth borate.", "electronic_dielectric_constant": 3.47, "static_dielectric_constant": 8.26, "mean_born_charges_e": {"Al": 2.65, "N": -2.35, "O": -1.98, "Si": 3.33, "Zr": 4.34}}, "run_times": ["r²SCAN+rVV10 relaxation, perturbation theory with a field and Allen–Feldman sums in our DFT code (99 atoms): 430 s on 16 vCPUs (AMD EPYC)."]}